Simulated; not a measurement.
{"formula": "K3Tl3SnBr8", "space_group": "R-3m", "property": "Mössbauer parameters", "of": {"nucleus": "119Sn"}, "method": {"name": "r²SCAN+rVV10", "program": "dft", "known_error": "In our tests its isomer shifts missed 27 measured ones by 0.12 mm/s on average, and its splittings were typically a quarter off, and too large for tin(II)."}, "notes": ["The parameters are for atoms at rest. Velocities are for the γ ray of 23.87 keV. The splitting has the sign of eQVzz, for the excited level's tabulated quadrupole moment Q of −132 mb (Stone, IAEA, INDC(NDS)-0833, 2021).", "The isomer shift is against CaSnO₃ or SnO₂, from the density at the nucleus by a straight line that is fitted to the measured shifts of 27 sites. How well it ranks similar crystals hasn't been tested.", "Spin–orbit coupling is left out, which can move the gradients at and beside Tl and Sn. In our tests it moved some heavy elements' by next to nothing, and Bi's in Bi₂Se₃ by over half.", "The remaining notes are on the crystal's structure and ground state.", "Without spin–orbit coupling, the gap in r²SCAN+rVV10 of a halide of Tl or Pb is typically about 10% too narrow.", "With spin–orbit coupling a gap in r²SCAN+rVV10 is usually too narrow, so it needn't be nearer the real one than the gap without."], "structure": {"cell": {"a": 9.262, "c": 22.716}, "sites": [["K", "9d", 0.5, 0, 0.5], ["Tl", "9e", 0.5, 0, 0], ["Sn", "3b", 0, 0, 0.5], ["Br", "6c", 0, 0, 0.2476], ["Br", "18h", 0.1544, 0.8456, 0.5748]], "relaxed_in": "r²SCAN+rVV10", "starting_structure": "a calculated one from the Alexandria database"}, "values": {"sites": {"Sn": {"isomer_shift_mm_per_s": 4.26, "quadrupole_splitting_mm_per_s": -0.02, "Vzz_1e21_V_per_m2": 0.185, "asymmetry": 0, "Vzz_axis": "along c"}}}, "ground_state": {"method": "r²SCAN+rVV10", "program": "dft", "energy_above_hull_meV_per_atom": 36, "magnetic_order": "none"}, "notes_on_the_results": {"notes": ["By Löwdin's projections, Sn's valence shell holds 1.96 s and 1.43 p electrons, of which the p orbital along the axis of Vzz holds 0.47 electrons, and the two across it 0.48 each on average. These counts move charge from anions to cations, so they compare only between sites with like neighbours, and to about 0.03 electron. In our tests an imbalance of under 0.2 electron followed the gradient poorly. In a few test crystals an s electron was worth about +3.6 mm/s of shift, and a p electron −0.4."]}, "run_times": {"this_property": ["r²SCAN+rVV10 single point with electric field gradients (15 atoms, 4×4×4 k-mesh): 24 s on 4 vCPUs (AMD EPYC).", "r²SCAN+rVV10 single point (15 atoms, 4×4×4 k-mesh): 49 s on 4 vCPUs (Intel Xeon).", "Together these used 4.9 vCPU-minutes."]}}